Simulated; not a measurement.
{"formula": "V12ZnSn3", "space_group": "Pmmm", "property": "altermagnetism and spin splitting", "method": {"name": "r²SCAN", "program": "dft", "known_error": "Its classing of a given order agreed with a second analysis for all 137 antiferromagnets in our tests, so it is as sure as the calculated order and structure."}, "notes": ["In the calculated order, spins are opposed in all of the V1–V1 pairs at 2.39 Å and in all of the V3–V3 pairs at 2.40 Å. An element's sites are numbered as they come in the structure. The real crystal's pattern can be another.", "The values leave out spin–orbit coupling.", "The remaining notes are on the crystal's structure and ground state.", "r²SCAN can give a metal moments that are too large, or that the real one lacks, and can choose the wrong order."], "caution": "The crystal's structure or ground state is in some doubt; see the notes after the results.", "values": {"is_altermagnet": false, "largest_spin_moment_within_a_sphere_μB": 1.49, "best_other_order_less_best_altermagnet_meV_per_magnetic_atom": -3.7}, "structure": {"cell": {"a": 4.981, "b": 4.973, "c": 9.952}, "sites": [["V", "2m", 0, 0.2595, 0], ["V", "2n", 0, 0.2481, 0.5], ["V", "2s", 0.5, 0, 0.1206], ["V", "2s", 0.5, 0, 0.3731], ["V", "4x", 0.2537, 0.5, 0.2414], ["Zn", "1f", 0.5, 0.5, 0], ["Sn", "1h", 0.5, 0.5, 0.5], ["Sn", "2q", 0, 0, 0.2489]], "relaxed_in": "r²SCAN", "starting_structure": "a calculated one from the Alexandria database"}, "ground_state": {"method": "r²SCAN", "program": "dft", "energy_above_hull_meV_per_atom": 21, "magnetic_order": "antiferromagnetic"}, "notes_on_the_results": {"notes": ["It isn't an altermagnet, since an inversion takes one spin's atoms to the other's, which makes the two spins' bands the same at every k-point. Of the orders that were searched, the best altermagnet lies within 4 meV per V of it, which is too close to rank. The two oppose about the same shares of the near pairs of spins, so a list of orders by those shares may show them as one.", "The remaining notes are on the crystal's structure and ground state.", "In its magnetic order, a distortion strains the crystal by up to 0.6% and shifts atoms by up to 0.06 Å, which is averaged out in the structure that is given."]}}